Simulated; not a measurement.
{"formula": "Zr5BiAs2", "space_group": "I4/mcm", "property": "relaxed structure and formation energy", "method": {"name": "r²SCAN", "program": "our DFT code", "known_error": "On compounds other than oxides and halides in our tests, it missed measured formation enthalpies by 0.06 eV per atom and volumes by 1.6% on average. Its competing phases and elements may have used any of our builds. Put on one zero, their energies agreed within 0.13 meV per atom in nine of ten, but about one magnetic run in fifty ended in another state."}, "notes": ["A learned potential took the relaxation's first steps, and DFT finished it. No distortion of lower symmetry was looked for, except any that an order of spins or orbitals brings, so the crystal may be unstable against one.", "The values with spin–orbit coupling rest on a further run, with no atom moved. All the others leave it out. In our tests on six compounds, our DFT code and VASP differed by 0.01 eV per atom on average in the coupling's effect on the formation energy.", "The hull is built from a list of measured and predicted phases of these elements, in the same method. Most of those were relaxed by a learned potential and then loosely by DFT, which in a few left the potential's cell as it was.", "In our tests the cohesive energies of 22 transition metals missed by 0.4 eV per atom on average, and a compound carries its elements' errors in proportion.", "Without spin–orbit coupling, which lowers free atoms of Tl, Pb, Bi and Po, the cohesive energy is too high.", "The states at the Fermi level are averaged over about 0.1 eV.", "A label such as Zr1 counts that element's sites, in the structure's order.", "Our list of phases has no other structure of this formula, so none was compared."], "values": {"formation_energy_eV_per_atom": -0.94, "energy_above_hull_meV_per_atom": 0, "cohesive_energy_eV_per_atom": 5.5, "band_gap_eV": 0.0, "states_at_fermi_level_per_eV_per_atom": 0.49, "unenhanced_sommerfeld_coefficient_mJ_per_K2_per_mol_of_atoms": 1.16, "density_g_per_cm3": 8.12, "volume_Å3_per_atom": 20.82, "magnetic_order": "none", "formation_energy_with_spin_orbit_eV_per_atom": -0.926, "band_gap_with_spin_orbit_eV": 0.0, "states_at_fermi_level_with_spin_orbit_per_eV_per_atom": 0.5, "dimensions_of_bonding": 3, "is_polar": false, "nearest_neighbours_Å": {"Zr–As": 2.74, "Zr–Bi": 3.05}, "neighbours": {"Zr1": "4 As at 2.76 Å, 2 Bi at 3.21 Å and 8 Zr at 3.29 Å", "Zr2": "3 As (1 at 2.74 and 2 at 2.84 Å), 2 Bi at 3.05 Å and 7 Zr at 3.15 to 3.69 Å", "Bi": "10 Zr (8 at 3.05 and 2 at 3.21 Å)", "As": "8 Zr (2 at 2.74, 2 at 2.76 and 4 at 2.84 Å) and 1 As at 2.98 Å"}, "lowest_mixture_of_other_formulas": [{"formula": "Zr7As4", "space_group": "C2/m", "share_of_atoms": 0.67, "formation_energy_eV_per_atom": -1.126, "structure_is_from": "the Materials Project"}, {"formula": "Zr10Bi7", "space_group": "P-31m", "share_of_atoms": 0.272, "formation_energy_eV_per_atom": -0.463, "structure_is_by_analogy": true}, {"formula": "Zr6Bi2As", "space_group": "P-62m", "share_of_atoms": 0.058, "formation_energy_eV_per_atom": -0.635, "structure_is_from": "OQMD"}], "energy_above_that_mixture_meV_per_atom": -22}, "structure": {"cell": {"a": 7.206, "c": 12.831}, "sites": [["Zr", "4c", 0, 0, 0], ["Zr", "16l", 0.1543, 0.6543, 0.1436], ["Bi", "4a", 0, 0, 0.25], ["As", "8h", 0.3538, 0.8538, 0]], "relaxed_in": "r²SCAN", "before_relaxation": {"source": "a guess, made by putting other elements into another crystal's structure, and relaxing or resizing it with learned potentials", "space_group": "I4/mcm", "cell": {"a": 7.255, "c": 12.828}, "sites": [["Zr", "4c", 0, 0, 0], ["Zr", "16l", 0.1529, 0.6529, 0.1416], ["Bi", "4a", 0, 0, 0.25], ["As", "8h", 0.3528, 0.8528, 0]]}}, "notes_on_the_results": {"notes": ["Through its 4 As, Zr1 shares edges with 8 Zr, and corners with 12 Zr (Zr–As–Zr 135°). Through its 3 As, Zr2 shares a face with 1 Zr, edges with 4 Zr, and corners with 10 Zr (Zr–As–Zr 87 to 145°). That count leaves out Bi.", "The formation energy is relative to ω-Zr (lower in r²SCAN than its usual form), rhombohedral Bi and black As (not its usual form).", "The relaxed crystal is itself among the listed phases, one built by analogy with a form of Zr₅Si₂Bi.", "No lower state came from starting with parallel spins."]}, "run_times": {"relaxation_and_ground_state": ["The learned potential PET-MAD, first guess at the structure, which DFT may not use (16 atoms): 13 s on 4 vCPUs (AMD EPYC).", "Our DFT code, r²SCAN single point, 5 runs (16 atoms): from 9 s (5×5×5 k-mesh, light settings) to 29 s (5×5×5 k-mesh, spin-polarised, light settings) on 4 vCPUs (AMD EPYC), summing to 1.7 min.", "Our DFT code, r²SCAN relaxation (16 atoms, 5×5×5 k-mesh, 6 steps): 11 s on 16 vCPUs (AMD EPYC).", "Our DFT code, r²SCAN single point with band energies (16 atoms, 147 k-points, bands at 94 k-points): 17 s on 16 vCPUs (AMD EPYC).", "Our DFT code, r²SCAN single point with density of states (16 atoms, 75 k-points, 600-point k-mesh for the density of states): 13 s on 16 vCPUs (AMD EPYC).", "Our DFT code, r²SCAN+SOC single point with density of states (16 atoms, 75 k-points, 600-point k-mesh for the density of states): 40 s on 16 vCPUs (AMD EPYC).", "Together these used 29 vCPU-minutes."]}}